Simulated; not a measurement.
{"formula": "Hf6ZrIn", "space_group": "Amm2", "property": "electric field gradients and quadrupole couplings", "method": {"name": "r²SCAN", "program": "dft", "known_error": "In our tests on 74 crystals, 83 quadrupole couplings of various elements lay typically 10% from the measured ones, and within 25% four times in five, though small ones can be far off."}, "notes": ["The gradients are for atoms at rest. Vzz is the tensor's principal value of largest size. A coupling is the size of eQVzz/h, for the isotope's tabulated quadrupole moment Q (Stone, IAEA, INDC(NDS)-0833, 2021). A site's number counts its element's sites in the structure's order.", "Spin–orbit coupling is left out, which can move the gradients at and beside Hf and In. In our tests it moved some heavy elements' by next to nothing, and Bi's in Bi₂Se₃ by over half."], "caution": "Some of these results are doubtful; see the notes after them.", "values": {"sites": {"Hf1": {"Vzz_1e21_V_per_m2": -7.39, "asymmetry": 0.59, "isotope": "177Hf", "quadrupole_coupling_size_MHz": 602, "highest_NQR_line_MHz": 124}, "Hf2": {"Vzz_1e21_V_per_m2": 9.76, "asymmetry": 0.14, "isotope": "177Hf", "quadrupole_coupling_size_MHz": 796, "highest_NQR_line_MHz": 170}, "Hf3": {"Vzz_1e21_V_per_m2": -8.14, "asymmetry": 0.23, "isotope": "177Hf", "quadrupole_coupling_size_MHz": 664, "highest_NQR_line_MHz": 141}, "Hf4": {"Vzz_1e21_V_per_m2": 19.8, "asymmetry": 0.65, "isotope": "177Hf", "quadrupole_coupling_size_MHz": 1611, "highest_NQR_line_MHz": 330}, "Zr": {"Vzz_1e21_V_per_m2": 1.43, "asymmetry": 0.09, "isotope": "91Zr", "quadrupole_coupling_size_MHz": 6.09, "highest_NQR_line_MHz": 1.83}, "In": {"Vzz_1e21_V_per_m2": -2.25, "asymmetry": 0.47, "Vzz_axis": "along a", "isotope": "115In", "quadrupole_coupling_size_MHz": 42.0, "highest_NQR_line_MHz": 6.88}}}, "structure": {"cell": {"a": 4.306, "b": 9.058, "c": 9.114}, "sites": [["Hf", "2a", 0, 0, 0], ["Hf", "2b", 0.5, 0, 0.2422], ["Hf", "4d", 0, 0.2476, 0.2445], ["Hf", "4e", 0.5, 0.248, 0.9966], ["Zr", "2a", 0, 0, 0.4926], ["In", "2b", 0.5, 0, 0.7459]], "relaxed_in": "r²SCAN", "starting_structure": "a calculated one from the Alexandria database"}, "ground_state": {"method": "r²SCAN", "program": "dft", "energy_above_hull_meV_per_atom": 44, "magnetic_order": "none"}, "notes_on_the_results": {"notes": ["By Löwdin's projections, In's p orbital along the axis of Vzz holds 0.93 electrons, and the two across it 0.91 each on average. These counts move charge from anions to cations, so they compare only between sites with like neighbours, and to about 0.03 electron. In our tests an imbalance of under 0.2 electron followed the gradient poorly.", "At Hf1, Hf2, Hf3, Hf4 and Zr, a coarser mesh of k-points may change the gradient by up to a quarter, or by 0.04 × 10²¹ V/m² where it is small."]}, "run_times": {"this_property": ["r²SCAN single point with electric field gradients, 2 runs (8 atoms): 21 s (1,000 k-points) and 94 s (2,106 k-points) on 16 vCPUs.", "r²SCAN single point (8 atoms, 512 k-points): 93 s on 4 vCPUs (Intel Xeon).", "Together these used 37 vCPU-minutes."]}}